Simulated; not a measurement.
{"formula": "Ce2In5Cl12", "space_group": "C2/m", "property": "magnetic ground state among collinear orders", "method": {"name": "r²SCAN+U (U = 1 eV on Ce)", "program": "dft", "known_error": "On oxides and halides of Ce and uranium we have tested it on only two measured magnets, which are too few to give its error."}, "notes": ["The moments are spins alone, and a site's is that within a sphere whose radius is about 0.4 of its atom's shortest bond.", "A label such as In1 counts that element's sites, in the structure's order.", "In our tests on UO₂, CeO₂ and CeF₃, the gap in r²SCAN+U was about 1 to 3 eV too narrow (against the measured gaps in Chen and Kaltsoyannis, J. Phys. Chem. C 126, 11426, 2022; Lukens et al., Chemical Science, 2023; and Itoh et al., Journal of Luminescence, 2009)."], "caution": "Some of these results are doubtful; see the notes after them.", "structure": {"cell": {"a": 16.229, "b": 9.874, "c": 7.268, "beta": 107.13}, "sites": [["Ce", "4g", 0, 0.2529, 0], ["In", "2c", 0, 0, 0.5], ["In", "4i", 0.2458, 0, -0.002], ["In", "4i", 0.3438, 0, 0.489], ["Cl", "4i", 0.0803, 0, 0.2059], ["Cl", "4i", 0.4834, 0, 0.2149], ["Cl", "8j", 0.0972, 0.1898, 0.7376], ["Cl", "8j", 0.1705, 0.3103, 0.2225]], "relaxed_in": "r²SCAN+U (U = 1 eV on Ce)", "starting_structure": "a calculated one from the Alexandria database"}, "values": {"magnetic_order": "antiferromagnetic", "net_moment_μB_per_formula_unit": 0.0, "site_moments_μB": {"Ce": [0.99, -0.99], "In1": [0.31, -0.31], "Cl1": [0.04, -0.04], "Cl3": [0.07, -0.07]}}, "ground_state": {"method": "r²SCAN+U", "program": "dft", "energy_above_hull_meV_per_atom": 53}, "notes_on_the_results": {"notes": ["By their coarse meshes of k-points, the list's energies can be several meV off.", "The crystal's relaxation moved far from the starting structure.", "Spins are opposed in all of the Ce–Ce pairs at 4.88 Å and in none at 4.99 Å. The spins form (1 1 −1) layers 2.9 Å apart, two up and two down.", "This is the lowest state found from 18 collinear starts. The list's distances and energies, per Ce, are from rougher runs with fewer k-points, on the structure relaxed from parallel spins. With the two compared states relaxed and with the full k-points, this state lies 4.1 meV per Ce below parallel spins. The list leaves out further states, from −0.3 up.", "The electrons with a U may settle in several states, and this is the lowest that a search found in this cell. The orbitals with a U have less symmetry than the starting structure, and the atoms were free to follow. The moment on Ce is the spin alone, without the orbital moment, which opposes the spin and is usually larger."]}}